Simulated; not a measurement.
{"material": "Pd₂Ge on Ga₂AsP(110)", "family": "semiconductors under one contact", "design": {"semiconductor": "Ga2AsP", "face": "(110)", "contact": "Pd2Ge"}, "name": "Pd₂Ge on Ga₂AsP(110)", "semiconductor": "Ga2AsP", "semiconductor_face": "(110)", "contact": "Pd2Ge", "contact_structure": "Fe₂P type", "contact_space_group": "P-62m", "spin": "none, so any magnetic order is left out", "terminating_element": null, "segregated_element": null, "method": "Periodic cells of alternating semiconductor and contact, each with two interfaces and its own orientation of the contact, which takes the strain. The learned potential PET-MAD chose each cell's endings and arrangement. Our DFT code then relaxed all but the semiconductor's middle in r²SCAN (PAW, 480 eV). A barrier joins r²SCAN's Fermi level to the bulk's HSE06 band edges through the electrostatic potential in that middle, with spin–orbit coupling in the valence edge. It and the interface energy are means of the cell's two interfaces. The interface energy is against the bulk semiconductor and the strained contact, whose strain energy is the learned potential's, at the chemical potentials given, which are in the middle of any range that is left free, and against the pure element for any added atoms. That with no reservoir has each cell at the potentials that favour it least, of those that the two crystals allow with the difference between the two mixed elements held as given. A relaxation has settled once its forces are under 0.12 eV/Å and the next step promises under 0.03 eV, or once they are under 0.35 eV/Å and two steps have gained under 0.03 eV.", "check_against_measurements": {"summary": "The calculated electron barriers were compared with 84 published values, for cleanly laid metals and a few silicides on 16 semiconductors, and their difference between two semiconductors under one contact was 0.42 eV off (root mean square), or 0.38 eV without two partly finished cases. Diamond, SiC, GaN and ZnO were then set aside, as their barriers had been 0.6 to 1.2 eV off in separate checks of changing the contact, and on the other eleven it was 0.30 eV off, against 0.58 eV for predicting none, with barriers that were 0.16 eV too low on average, and nearly 0.4 eV on ZnS, ZnTe and CdTe. The difference between two contacts on one III–V crystal was worse than predicting none, and so was that between two nitrides or other such compounds on Si or Ge. On Ge, counting a later comparison, six of the seven contacts that were calculated under 0.35 eV measure 0.49 to 0.60. The ordered alloys, InAs, GaSb, AlSb, AlP, BP, BAs, BeTe, CdSe, the polar faces of CdS, compound contacts on any of these but Si and Ge, hole barriers, interface energies and the effect of changing the face are unchecked.", "properties": {"electron barrier": {"bar": "missed, with an error in a change of 0.42 eV, against a bar of 0.40 and 1.50 for predicting no change, once two partly finished cases are counted", "least_change_taken_as_resolved": "0.45 eV"}}, "failed": {"a barrier's change between two contacts on one III–V crystal": "an error in a change of 0.22 eV, against a bar of 0.40 and 0.17 for predicting no change", "a barrier's change between two nitrides or other such compounds on Si or Ge": "an error in a change of 0.36 eV, against a bar of 0.40 and 0.26 for predicting no change"}}, "notes": ["arsenic's chemical potential is against its layers as r²SCAN relaxed them, which lie much further apart than in grey arsenic", "every interface is clean and at 0 K; the search lets the outer 3 to 4 Å of each crystal mix, which for a reactive metal can take up most or all of the contact, as that may be only 11 Å thick", "the search is short and can miss the lowest arrangement, and the barriers have no image lowering or band bending", "the k-mesh is shifted to leave out the zone's centre, so states at a band's very edge aren't sampled; a negative barrier means that the Fermi level lies in the band, and its size is rough", "VASP supplied the band edges' small steps from the k-mesh to the true extrema, and the spin–orbit shift", "the two mixed elements' chemical potentials differ as the energies of formation of GaAs and GaP do, or as nearly as the contact allows", "Ga₂AsP is an ordered crystal, which stands for the alloy with equal parts"], "electron_barrier_eV": 1.09, "hole_barrier_eV": 0.72, "hse06_band_gap_eV": 1.81, "interface_energy_J_per_m2": 1.11, "interface_energy_with_no_reservoir_J_per_m2": 1.18, "values_are": "means over the cells", "cells_without_a_result": 0, "barrier_standard_error_eV": 0.1, "barrier_standard_error_is": "from the 0.14 eV by which such a contact's cells usually scatter", "chemical_potentials_against_the_elements_eV": {"Ga": -0.44, "As": -0.44, "P": -0.59, "Pd": -0.4, "Ge": -0.8}, "cells": [{"contact_face": "(10-10)", "contact_strains_percent": [-0.3, -6.2], "area_angstrom2": 109.3, "formula": "As35Ga65Ge44P30Pd91", "electron_barrier_eV": 1.07, "hole_barrier_eV": 0.74, "interface_energy_J_per_m2": 1.12, "rough_electron_barriers_at_the_semiconductors_upper_and_lower_faces_from_the_field_in_its_middle_eV": [0.99, 1.14], "k_mesh": [4, 2, 1], "largest_force_eV_per_angstrom": 0.086, "relaxation_settled": true, "thickest_mixed_layer_angstrom": 0.0, "contact_atoms": 135, "contact_atoms_over_3.6_angstrom_from_the_semiconductors": 105, "structure_from_the_learned_potential": {"lattice_angstrom": [[-7.861, 5.561, 0.0], [-3.93, -11.122, 0.0], [1.536, -1.007, 44.172]], "species": ["Pd", "Pd", "Pd", "Pd", "Ge", "Pd", "Pd", "Pd", "Pd", "Pd", "Pd", "Ge", "Ge", "Ge", "Ge", "Ge", "Pd", "Pd", "Ge", "Ge", "Pd", "Pd", "Ge", "Pd", "Pd", "Pd", "Pd", "Pd", "Pd", "As", "As", "Ga", "Ga", "As", "Ga", "Ga", "As", "Ga", "As", "Ga", "P", "P", "P", "P", "P", "Ga", "Ga", "Ga", "Ga", "Ga", "Ga", "Ga", "Ga", "Ga", "As", "As", "As", "As", "As", "Ga", "P", "Ga", "P", "Ga", "P", "Ga", "P", "Ga", "P", "As", "Ga", "As", "Ga", "As", "Ga", "As", "Ga", "As", "Ga", "Ga", "P", "Ga", "P", "Ga", "P", "Ga", "P", "Ga", "P", "As", "Ga", "As", "Ga", "As", "Ga", "As", "Ga", "As", "Ga", "Ga", "P", "Ga", "P", "Ga", "P", "Ga", "P", "Ga", "P", "As", "Ga", "As", "Ga", "As", "Ga", "As", "Ga", "As", "Ga", "Ga", "P", "Ga", "P", "Ga", "P", "Ga", "P", "Ga", "P", "As", "As", "As", "As", "As", "Ga", "Ga", "Ga", "Ga", "Ga", "Ga", "Ga", "Ga", "P", "Ga", "P", "P", "Ga", "P", "P", "As", "Ga", "Ga", "As", "Ga", "As", "Ga", "As", "As", "Ga", "Pd", "Pd", "Pd", "Pd", "Pd", "Pd", "Ge", "Pd", "Ge", "Ge", "Pd", "Ge", "Pd", "Ge", "Pd", "Pd", "Pd", "Pd", "Ge", "Ge", "Ge", "Pd", "Ge", "Ge", "Pd", "Pd", "Pd", "Pd", "Pd", "Pd", "Pd", "Pd", "Pd", "Pd", "Pd", "Pd", "Ge", "Ge", "Ge", "Ge", "Ge", "Pd", "Pd", "Pd", "Pd", "Pd", "Pd", "Pd", "Pd", "Pd", "Pd", "Ge", "Ge", "Ge", "Ge", "Ge", "Pd", "Pd", "Pd", "Pd", "Pd", "Pd", "Pd", "Pd", "Pd", "Pd", "Ge", "Ge", "Ge", "Ge", "Ge", "Pd", "Pd", "Pd", "Pd", "Pd", "Pd", "Pd", "Pd", "Pd", "Pd", "Ge", "Ge", "Ge", "Ge", "Ge", "Pd", "Pd", "Pd", "Pd", "Pd", "Pd", "Pd", "Pd", "Pd", "Pd", "Ge", "Ge", "Ge", "Ge", "Ge", "Pd", "Pd", "Pd", "Pd", "Pd"], "cartesian_positions_angstrom": [[-3.387, -8.097, -16.073], [-10.405, -5.966, -16.082], [-4.187, -4.576, -16.035], [-1.275, 0.945, -16.136], [-9.996, -0.488, -15.964], [-8.332, 3.131, -15.954], [-7.548, -0.159, -15.892], [-5.732, 1.984, -15.945], [-4.991, -1.474, -15.817], [-6.789, -3.536, -15.97], [-5.942, -6.772, -15.795], [-3.702, 0.545, -15.873], [-8.308, -7.166, -15.586], [-9.169, -3.882, -15.794], [-2.852, -2.603, -15.613], [-0.437, -0.61, -14.337], [-1.796, -4.371, -14.125], [-8.963, -1.993, -14.04], [-4.951, -8.485, -14.128], [-7.342, 1.664, -14.078], [-3.474, 2.141, -13.952], [-8.009, -5.262, -13.936], [-5.668, -4.644, -13.96], [-3.835, -6.266, -13.889], [-10.733, -4.26, -13.829], [-5.541, 0.145, -13.51], [-4.048, -2.834, -13.386], [-6.143, 3.819, -13.533], [-1.514, 0.604, -12.554], [-3.638, -0.713, -12.186], [-7.428, -1.138, -12.226], [-2.006, -3.147, -11.948], [-5.355, 2.12, -11.913], [-7.911, -6.79, -11.92], [-5.911, -2.972, -11.779], [-9.936, -2.913, -11.906], [-8.016, 4.117, -11.816], [-5.936, -8.159, -11.519], [-3.887, -6.87, -11.572], [-7.842, -0.021, -10.014], [-9.795, -4.13, -9.856], [-1.934, -4.19, -9.816], [-1.996, 1.382, -9.766], [-5.887, 1.342, -9.777], [-5.931, -4.184, -9.764], [-7.835, 5.666, -9.883], [-7.91, -5.533, -9.813], [-3.938, -0.026, -9.806], [-3.924, -5.424, -9.694], [-5.894, 2.746, -7.855], [-9.819, -2.814, -7.866], [-1.908, -2.83, -7.866], [-5.93, -2.824, -7.829], [-5.884, -8.385, -7.802], [-7.867, -1.371, -7.943], [-7.838, 4.205, -7.898], [-7.854, -6.964, -7.854], [-3.918, -1.46, -7.864], [-3.928, -6.951, -7.814], [-7.868, -5.514, -5.891], [-5.896, 1.38, -5.904], [-7.86, 0.034, -5.924], [-9.823, -4.165, -5.902], [-3.922, -5.501, -5.874], [-1.966, 1.371, -5.875], [-3.93, 0.031, -5.911], [-5.902, -4.176, -5.882], [-3.922, -11.08, -5.901], [-1.949, -4.169, -5.897], [-7.861, -6.951, -3.931], [-5.896, 2.732, -3.931], [-7.861, -1.39, -3.931], [-9.826, -2.83, -3.931], [-3.93, -6.951, -3.931], [-5.896, -8.391, -3.931], [-3.93, -1.39, -3.931], [-5.896, -2.83, -3.931], [-7.861, 4.171, -3.931], [-1.965, -2.83, -3.931], [-7.861, -5.512, -1.965], [-5.896, 1.39, -1.965], [-7.861, 0.049, -1.965], [-9.826, -4.171, -1.965], [-3.93, -5.512, -1.965], [-1.965, 1.39, -1.965], [-3.93, 0.049, -1.965], [-5.896, -4.171, -1.965], [-3.93, -11.073, -1.965], [-1.965, -4.171, -1.965], [-7.861, -6.951, 0.0], [-5.896, 2.732, 0.0], [-7.861, -1.39, 0.0], [-9.826, -2.83, 0.0], [-3.93, -6.951, 0.0], [-5.896, -8.391, 0.0], [-3.93, -1.39, 0.0], [-5.896, -2.83, 0.0], [-7.861, 4.171, 0.0], [-1.965, -2.83, 0.0], [-7.861, -5.512, 1.965], [-5.896, 1.39, 1.965], [-7.861, 0.049, 1.965], [-9.826, -4.171, 1.965], [-3.93, -5.512, 1.965], [-1.965, 1.39, 1.965], [-3.93, 0.049, 1.965], [-5.896, -4.171, 1.965], [-3.93, -11.073, 1.965], [-1.965, -4.171, 1.965], [-7.861, -6.951, 3.931], [-5.896, 2.732, 3.931], [-7.861, -1.39, 3.931], [-9.826, -2.83, 3.931], [-3.93, -6.951, 3.931], [-5.896, -8.391, 3.931], [-3.93, -1.39, 3.931], [-5.896, -2.83, 3.931], [-7.861, 4.171, 3.931], [-1.965, -2.83, 3.931], [-7.864, -5.516, 5.897], [-5.913, 1.385, 5.882], [-7.868, 0.031, 5.902], [-9.834, -4.18, 5.897], [-3.927, -5.521, 5.901], [-1.969, 1.384, 5.897], [-3.94, 0.049, 5.885], [-5.895, -4.183, 5.895], [-3.941, -11.086, 5.913], [-1.963, -4.177, 5.89], [-7.864, -6.997, 7.843], [-3.926, -1.396, 7.839], [-3.94, -6.944, 7.882], [-7.859, -1.424, 7.877], [-7.886, 4.206, 7.932], [-5.938, 2.752, 7.818], [-1.964, -2.825, 7.842], [-9.847, -2.825, 7.851], [-5.881, -2.838, 7.851], [-5.875, -8.397, 7.861], [-3.897, 0.135, 9.722], [-7.903, -5.54, 9.765], [-7.885, 0.054, 9.807], [-5.894, 1.373, 9.739], [-3.886, -5.527, 9.879], [-1.963, -4.19, 9.78], [-9.863, -4.216, 9.794], [-0.085, 0.057, 9.968], [-5.931, -4.216, 9.847], [-1.99, 1.472, 9.875], [-3.849, -1.301, 11.618], [-5.916, -2.524, 11.547], [-5.844, 2.802, 11.575], [-3.927, -7.091, 11.808], [-2.089, -2.988, 11.809], [-7.933, 4.018, 11.884], [-9.324, -3.23, 11.834], [-7.897, -1.191, 11.913], [-7.856, -6.695, 11.975], [-5.98, -8.496, 12.012], [-5.188, -4.817, 12.341], [-9.268, -5.042, 13.601], [-10.117, -1.897, 13.749], [-4.653, 2.704, 13.805], [-2.789, -4.186, 13.868], [-3.793, -0.734, 13.958], [-5.783, 0.606, 14.045], [-8.126, 0.196, 14.024], [-4.876, -2.936, 14.168], [-3.571, -9.514, 14.178], [-7.287, -3.215, 14.076], [-6.693, 4.127, 14.243], [-2.041, 1.44, 14.201], [-4.29, -6.097, 14.256], [-1.192, -1.93, 14.296], [-6.751, -6.267, 14.344], [-6.844, 2.149, 15.868], [-5.98, -1.254, 15.878], [-8.373, -1.598, 15.774], [-9.21, 1.688, 15.963], [-7.672, -4.738, 16.102], [-4.564, -7.882, 15.998], [-2.28, -0.405, 16.101], [-7.007, -8.138, 15.996], [-9.806, -3.522, 16.123], [-7.755, 5.567, 16.127], [-5.228, -4.571, 16.2], [-4.32, 0.944, 16.156], [-9.057, -6.722, 16.166], [-2.623, -5.923, 16.17], [-3.42, -2.518, 16.216], [-1.891, 1.467, 17.744], [-1.004, -2.049, 17.669], [-6.545, -6.469, 17.757], [-8.012, 0.108, 17.615], [-7.318, -2.936, 17.733], [-11.276, -3.878, 18.131], [-6.564, 4.003, 18.152], [-4.169, -6.143, 18.158], [-5.697, 0.477, 18.137], [-4.925, -2.806, 18.165], [-3.445, -0.729, 18.519], [-2.636, -4.138, 18.439], [-4.437, 2.666, 18.422], [-9.826, -1.824, 18.532], [-8.965, -5.088, 18.513], [-0.446, -0.191, 19.779], [-7.388, 2.016, 19.698], [-5.096, -7.905, 19.851], [-6.639, -1.26, 19.853], [-6.007, -4.592, 19.812], [-2.58, 1.156, 20.151], [-1.759, -2.329, 20.109], [-7.328, -6.714, 20.157], [-8.889, 0.028, 20.083], [-8.132, -3.262, 20.165], [-4.931, 0.839, 20.519], [-4.139, -2.651, 20.515], [-5.775, 4.134, 20.53], [-3.43, -5.766, 20.562], [-10.512, -3.679, 20.515], [-5.073, -9.723, 22.189], [-8.194, 3.635, 22.138], [-5.891, -6.278, 22.19], [-7.441, 0.348, 22.12], [-6.642, -3.023, 22.213], [-5.342, -1.018, 22.095], [-4.548, -4.299, 22.32], [-6.084, 2.318, 22.196], [-3.808, -7.667, 22.124], [-10.863, -5.456, 22.178], [-2.882, -0.678, 22.072], [-2.125, -3.944, 22.29], [-3.652, 2.701, 22.247], [-9.195, -1.735, 22.111], [-8.428, -5.043, 22.102], [-4.929, 0.679, 23.813], [-4.232, -2.386, 23.897], [-5.72, 4.18, 23.783], [-3.37, -5.954, 23.828], [-10.46, -3.618, 23.796], [-2.569, 1.053, 24.236], [-1.804, -2.18, 24.19], [-7.299, -6.587, 24.246], [-8.888, 0.073, 24.172], [-8.063, -3.413, 24.226], [-6.803, -1.26, 24.529], [-5.782, -4.598, 24.638], [-7.406, 2.071, 24.467], [-5.161, -7.959, 24.463], [-0.342, -0.158, 24.599], [-3.42, -0.685, 25.976], [-2.825, -4.007, 25.806], [-4.286, 2.572, 25.769], [-9.67, -1.786, 25.811], [-9.014, -5.167, 25.872], [-5.716, 0.494, 26.214], [-4.915, -2.698, 26.335], [-6.489, 3.84, 26.144], [-4.123, -6.172, 26.216], [-11.256, -3.734, 26.152], [-8.142, 0.385, 26.597], [-7.268, -3.118, 26.646], [-0.987, -2.098, 26.609], [-6.478, -6.547, 26.646], [-1.805, 1.482, 26.678]]}, "structure_relaxed_in_r2scan": {"lattice_angstrom": [[-7.861, 5.561, 0.0], [-3.93, -11.122, 0.0], [1.487, -1.01, 44.179]], "species": ["Pd", "Pd", "Pd", "Pd", "Ge", "Pd", "Pd", "Pd", "Pd", "Pd", "Pd", "Ge", "Ge", "Ge", "Ge", "Ge", "Pd", "Pd", "Ge", "Ge", "Pd", "Pd", "Ge", "Pd", "Pd", "Pd", "Pd", "Pd", "Pd", "As", "As", "Ga", "Ga", "As", "Ga", "Ga", "As", "Ga", "As", "Ga", "P", "P", "P", "P", "P", "Ga", "Ga", "Ga", "Ga", "Ga", "Ga", "Ga", "Ga", "Ga", "As", "As", "As", "As", "As", "Ga", "P", "Ga", "P", "Ga", "P", "Ga", "P", "Ga", "P", "As", "Ga", "As", "Ga", "As", "Ga", "As", "Ga", "As", "Ga", "Ga", "P", "Ga", "P", "Ga", "P", "Ga", "P", "Ga", "P", "As", "Ga", "As", "Ga", "As", "Ga", "As", "Ga", "As", "Ga", "Ga", "P", "Ga", "P", "Ga", "P", "Ga", "P", "Ga", "P", "As", "Ga", "As", "Ga", "As", "Ga", "As", "Ga", "As", "Ga", "Ga", "P", "Ga", "P", "Ga", "P", "Ga", "P", "Ga", "P", "As", "As", "As", "As", "As", "Ga", "Ga", "Ga", "Ga", "Ga", "Ga", "Ga", "Ga", "P", "Ga", "P", "P", "Ga", "P", "P", "As", "Ga", "Ga", "As", "Ga", "As", "Ga", "As", "As", "Ga", "Pd", "Pd", "Pd", "Pd", "Pd", "Pd", "Ge", "Pd", "Ge", "Ge", "Pd", "Ge", "Pd", "Ge", "Pd", "Pd", "Pd", "Pd", "Ge", "Ge", "Ge", "Pd", "Ge", "Ge", "Pd", "Pd", "Pd", "Pd", "Pd", "Pd", "Pd", "Pd", "Pd", "Pd", "Pd", "Pd", "Ge", "Ge", "Ge", "Ge", "Ge", "Pd", "Pd", "Pd", "Pd", "Pd", "Pd", "Pd", "Pd", "Pd", "Pd", "Ge", "Ge", "Ge", "Ge", "Ge", "Pd", "Pd", "Pd", "Pd", "Pd", "Pd", "Pd", "Pd", "Pd", "Pd", "Ge", "Ge", "Ge", "Ge", "Ge", "Pd", "Pd", "Pd", "Pd", "Pd", "Pd", "Pd", "Pd", "Pd", "Pd", "Ge", "Ge", "Ge", "Ge", "Ge", "Pd", "Pd", "Pd", "Pd", "Pd", "Pd", "Pd", "Pd", "Pd", "Pd", "Ge", "Ge", "Ge", "Ge", "Ge", "Pd", "Pd", "Pd", "Pd", "Pd"], "cartesian_positions_angstrom": [[-3.389, -8.11, -16.074], [-10.412, -5.916, -16.104], [-4.179, -4.594, -16.005], [-1.293, 0.949, -16.063], [-9.989, -0.507, -15.991], [-8.31, 3.122, -15.974], [-7.539, -0.179, -15.866], [-5.725, 1.947, -15.909], [-5.007, -1.463, -15.815], [-6.773, -3.526, -15.938], [-5.958, -6.775, -15.791], [-3.704, 0.527, -15.923], [-8.336, -7.164, -15.67], [-9.146, -3.844, -15.762], [-2.859, -2.607, -15.714], [-0.368, -0.648, -14.353], [-1.822, -4.358, -14.185], [-8.979, -1.958, -14.015], [-4.931, -8.457, -14.097], [-7.375, 1.649, -14.052], [-3.476, 2.134, -13.997], [-8.001, -5.3, -13.966], [-5.659, -4.653, -13.939], [-3.83, -6.267, -13.864], [-10.721, -4.278, -13.825], [-5.55, 0.129, -13.524], [-4.044, -2.794, -13.42], [-6.09, 3.792, -13.526], [-1.536, 0.606, -12.647], [-3.648, -0.693, -12.182], [-7.424, -1.126, -12.215], [-1.987, -3.172, -11.997], [-5.343, 2.101, -11.917], [-7.919, -6.775, -11.911], [-5.919, -2.981, -11.806], [-9.968, -2.933, -11.91], [-8.034, 4.172, -11.84], [-5.983, -8.224, -11.529], [-3.947, -6.917, -11.554], [-7.846, -0.016, -10.014], [-9.804, -4.108, -9.829], [-1.944, -4.188, -9.833], [-2.019, 1.379, -9.711], [-5.885, 1.343, -9.767], [-5.936, -4.174, -9.76], [-7.845, 5.684, -9.879], [-7.92, -5.516, -9.802], [-3.944, -0.037, -9.809], [-3.943, -5.423, -9.709], [-5.891, 2.75, -7.853], [-9.824, -2.798, -7.85], [-1.916, -2.838, -7.879], [-5.942, -2.822, -7.826], [-5.89, -8.378, -7.785], [-7.869, -1.357, -7.931], [-7.844, 4.202, -7.904], [-7.857, -6.952, -7.846], [-3.926, -1.462, -7.858], [-3.936, -6.94, -7.81], [-7.868, -5.507, -5.889], [-5.896, 1.386, -5.901], [-7.862, 0.043, -5.922], [-9.824, -4.162, -5.896], [-3.924, -5.495, -5.875], [-1.966, 1.371, -5.863], [-3.933, 0.032, -5.915], [-5.904, -4.173, -5.877], [-3.92, -11.079, -5.906], [-1.952, -4.162, -5.897], [-7.861, -6.951, -3.931], [-5.896, 2.732, -3.931], [-7.861, -1.39, -3.931], [-9.826, -2.83, -3.931], [-3.93, -6.951, -3.931], [-5.896, -8.391, -3.931], [-3.93, -1.39, -3.931], [-5.896, -2.83, -3.931], [-7.861, 4.171, -3.931], [-1.965, -2.83, -3.931], [-7.861, -5.512, -1.965], [-5.896, 1.39, -1.965], [-7.861, 0.049, -1.965], [-9.826, -4.171, -1.965], [-3.93, -5.512, -1.965], [-1.965, 1.39, -1.965], [-3.93, 0.049, -1.965], [-5.896, -4.171, -1.965], [-3.93, -11.073, -1.965], [-1.965, -4.171, -1.965], [-7.861, -6.951, 0.0], [-5.896, 2.732, 0.0], [-7.861, -1.39, 0.0], [-9.826, -2.83, 0.0], [-3.93, -6.951, 0.0], [-5.896, -8.391, 0.0], [-3.93, -1.39, 0.0], [-5.896, -2.83, 0.0], [-7.861, 4.171, 0.0], [-1.965, -2.83, 0.0], [-7.861, -5.512, 1.965], [-5.896, 1.39, 1.965], [-7.861, 0.049, 1.965], [-9.826, -4.171, 1.965], [-3.93, -5.512, 1.965], [-1.965, 1.39, 1.965], [-3.93, 0.049, 1.965], [-5.896, -4.171, 1.965], [-3.93, -11.073, 1.965], [-1.965, -4.171, 1.965], [-7.861, -6.951, 3.931], [-5.896, 2.732, 3.931], [-7.861, -1.39, 3.931], [-9.826, -2.83, 3.931], [-3.93, -6.951, 3.931], [-5.896, -8.391, 3.931], [-3.93, -1.39, 3.931], [-5.896, -2.83, 3.931], [-7.861, 4.171, 3.931], [-1.965, -2.83, 3.931], [-7.866, -5.509, 5.894], [-5.913, 1.388, 5.88], [-7.868, 0.038, 5.9], [-9.836, -4.172, 5.9], [-3.925, -5.515, 5.904], [-1.969, 1.391, 5.897], [-3.938, 0.054, 5.883], [-5.895, -4.178, 5.894], [-3.942, -11.079, 5.915], [-1.962, -4.168, 5.892], [-7.871, -6.997, 7.828], [-3.93, -1.381, 7.837], [-3.942, -6.937, 7.886], [-7.859, -1.412, 7.872], [-7.887, 4.219, 7.932], [-5.947, 2.754, 7.818], [-1.968, -2.809, 7.843], [-9.841, -2.815, 7.854], [-5.88, -2.83, 7.852], [-5.878, -8.394, 7.868], [-3.912, 0.147, 9.728], [-7.897, -5.552, 9.752], [-7.911, 0.072, 9.798], [-5.913, 1.378, 9.737], [-3.902, -5.504, 9.877], [-1.982, -4.163, 9.778], [-9.85, -4.202, 9.797], [-0.077, 0.083, 9.966], [-5.945, -4.204, 9.838], [-1.995, 1.483, 9.879], [-3.873, -1.294, 11.611], [-5.936, -2.527, 11.565], [-5.846, 2.798, 11.582], [-3.992, -6.998, 11.853], [-2.096, -2.958, 11.826], [-7.93, 4.032, 11.852], [-9.302, -3.281, 11.872], [-7.93, -1.185, 11.91], [-7.863, -6.703, 11.958], [-6.002, -8.517, 12.06], [-5.255, -4.79, 12.415], [-9.208, -5.07, 13.623], [-10.102, -1.878, 13.724], [-4.643, 2.696, 13.801], [-2.762, -4.24, 13.835], [-3.793, -0.696, 13.957], [-5.777, 0.605, 14.005], [-8.106, 0.132, 14.048], [-4.833, -2.911, 14.149], [-3.543, -9.527, 14.13], [-7.266, -3.192, 14.136], [-6.735, 4.151, 14.19], [-2.003, 1.425, 14.248], [-4.305, -6.105, 14.311], [-1.242, -1.914, 14.298], [-6.738, -6.307, 14.38], [-6.87, 2.158, 15.744], [-5.998, -1.251, 15.875], [-8.41, -1.595, 15.859], [-9.22, 1.694, 15.923], [-7.715, -4.804, 16.115], [-4.56, -7.892, 16.022], [-2.302, -0.412, 16.113], [-7.014, -8.168, 16.023], [-9.816, -3.544, 16.092], [-7.773, 5.57, 16.109], [-5.289, -4.529, 16.176], [-4.351, 0.943, 16.168], [-9.109, -6.787, 16.171], [-2.662, -5.891, 16.174], [-3.442, -2.527, 16.214], [-1.858, 1.444, 17.768], [-0.965, -2.058, 17.652], [-6.507, -6.452, 17.764], [-7.973, 0.162, 17.6], [-7.274, -2.981, 17.717], [-11.25, -3.87, 18.123], [-6.54, 3.985, 18.19], [-4.148, -6.127, 18.188], [-5.68, 0.534, 18.165], [-4.899, -2.831, 18.18], [-3.447, -0.727, 18.502], [-2.58, -4.132, 18.461], [-4.374, 2.684, 18.454], [-9.78, -1.821, 18.475], [-8.945, -5.093, 18.502], [-0.416, -0.179, 19.761], [-7.388, 2.018, 19.721], [-5.094, -7.903, 19.852], [-6.584, -1.26, 19.804], [-5.975, -4.592, 19.845], [-2.563, 1.145, 20.166], [-1.749, -2.297, 20.092], [-7.323, -6.687, 20.169], [-8.849, -0.017, 20.066], [-8.121, -3.246, 20.145], [-4.91, 0.839, 20.525], [-4.108, -2.631, 20.509], [-5.756, 4.141, 20.543], [-3.379, -5.797, 20.556], [-10.489, -3.665, 20.495], [-5.094, -9.697, 22.21], [-8.215, 3.643, 22.132], [-5.887, -6.326, 22.205], [-7.459, 0.321, 22.12], [-6.661, -2.989, 22.198], [-5.341, -1.007, 22.104], [-4.581, -4.316, 22.271], [-6.118, 2.306, 22.193], [-3.796, -7.673, 22.144], [-10.874, -5.448, 22.162], [-2.892, -0.665, 22.107], [-2.138, -3.935, 22.252], [-3.689, 2.706, 22.225], [-9.214, -1.743, 22.123], [-8.423, -5.03, 22.12], [-4.924, 0.708, 23.827], [-4.223, -2.429, 23.879], [-5.705, 4.178, 23.768], [-3.358, -5.901, 23.82], [-10.43, -3.65, 23.801], [-2.588, 1.146, 24.251], [-1.811, -2.228, 24.18], [-7.28, -6.662, 24.248], [-8.882, 0.08, 24.167], [-8.054, -3.379, 24.214], [-6.776, -1.242, 24.545], [-5.812, -4.616, 24.606], [-7.398, 2.085, 24.482], [-5.049, -7.943, 24.542], [-0.39, -0.163, 24.552], [-3.418, -0.683, 25.921], [-2.803, -3.987, 25.854], [-4.31, 2.569, 25.842], [-9.71, -1.784, 25.814], [-8.944, -5.166, 25.836], [-5.707, 0.48, 26.233], [-4.929, -2.723, 26.314], [-6.499, 3.903, 26.103], [-4.128, -6.115, 26.219], [-11.231, -3.812, 26.146], [-8.13, 0.362, 26.578], [-7.273, -3.115, 26.634], [-0.979, -2.052, 26.589], [-6.473, -6.524, 26.637], [-1.79, 1.46, 26.684]]}}, {"contact_face": "(10-10)", "contact_strains_percent": [-0.3, -6.2], "area_angstrom2": 109.3, "formula": "As35Ga65Ge35P30Pd72", "electron_barrier_eV": 1.12, "hole_barrier_eV": 0.69, "interface_energy_J_per_m2": 1.1, "k_mesh": [4, 2, 1], "largest_force_eV_per_angstrom": 0.072, "relaxation_settled": true, "thickest_mixed_layer_angstrom": 0.0, "contact_atoms": 107, "contact_atoms_over_3.6_angstrom_from_the_semiconductors": 75, "structure_from_the_learned_potential": {"lattice_angstrom": [[-7.861, 5.561, 0.0], [-3.93, -11.122, 0.0], [-0.015, -0.013, 40.311]], "species": ["Pd", "Pd", "Pd", "Pd", "Pd", "Ge", "Ge", "Ge", "Ge", "Ge", "Pd", "Pd", "Pd", "Pd", "Pd", "Pd", "Pd", "Ge", "Ge", "Pd", "Ge", "Pd", "Pd", "Pd", "Pd", "Pd", "Ge", "Pd", "Pd", "Ge", "Pd", "Ga", "Ga", "As", "As", "Ga", "As", "As", "Ga", "Ga", "As", "P", "P", "P", "P", "P", "Ga", "Ga", "Ga", "Ga", "Ga", "Ga", "Ga", "Ga", "Ga", "Ga", "As", "As", "As", "As", "As", "Ga", "P", "Ga", "P", "Ga", "P", "Ga", "P", "Ga", "P", "As", "Ga", "As", "Ga", "As", "Ga", "As", "Ga", "As", "Ga", "Ga", "P", "Ga", "P", "Ga", "P", "Ga", "P", "Ga", "P", "As", "Ga", "As", "Ga", "As", "Ga", "As", "Ga", "As", "Ga", "Ga", "P", "Ga", "P", "Ga", "P", "Ga", "P", "Ga", "P", "As", "Ga", "As", "Ga", "As", "Ga", "As", "Ga", "As", "Ga", "Ga", "P", "Ga", "P", "Ga", "P", "Ga", "P", "Ga", "P", "As", "As", "As", "As", "As", "Ga", "Ga", "Ga", "Ga", "Ga", "Ga", "Ga", "Ga", "Ga", "Ga", "P", "P", "P", "P", "P", "As", "Ga", "Ga", "As", "As", "Ga", "As", "As", "Ga", "Ga", "Pd", "Ge", "Pd", "Ge", "Pd", "Pd", "Pd", "Pd", "Pd", "Pd", "Ge", "Pd", "Ge", "Ge", "Pd", "Pd", "Pd", "Pd", "Pd", "Pd", "Pd", "Ge", "Ge", "Ge", "Ge", "Ge", "Pd", "Pd", "Pd", "Pd", "Pd", "Pd", "Pd", "Pd", "Pd", "Pd", "Ge", "Ge", "Ge", "Ge", "Ge", "Pd", "Pd", "Pd", "Pd", "Pd", "Pd", "Pd", "Pd", "Pd", "Pd", "Ge", "Ge", "Ge", "Ge", "Ge", "Pd", "Pd", "Pd", "Pd", "Pd", "Pd", "Pd", "Pd", "Pd", "Pd", "Ge", "Ge", "Ge", "Ge", "Ge", "Pd", "Pd", "Pd", "Pd", "Pd"], "cartesian_positions_angstrom": [[-3.048, -5.362, -16.567], [-10.349, -3.016, -16.481], [-3.919, -2.034, -16.516], [-9.428, -6.345, -16.358], [-4.572, 1.375, -16.292], [-1.627, -3.388, -16.168], [-2.508, 0.022, -16.091], [-7.283, -7.529, -16.083], [-8.791, -1.048, -16.017], [-8.068, -4.188, -15.969], [-4.073, -10.74, -15.838], [-5.597, -4.211, -15.799], [-6.445, -0.624, -15.664], [-7.13, 2.49, -15.642], [-4.946, -7.058, -15.681], [-1.497, -1.652, -14.422], [-6.323, -9.149, -14.341], [-3.901, -8.804, -14.326], [-5.134, -2.329, -14.318], [-3.157, -3.843, -14.157], [-6.932, 4.496, -14.116], [-7.103, -5.733, -14.055], [-10.304, -1.291, -14.026], [-4.879, 3.179, -13.994], [-9.678, -4.447, -13.95], [-3.933, -0.278, -13.965], [-5.985, 1.038, -13.839], [-7.475, -2.763, -13.841], [-8.391, 0.736, -13.69], [-4.686, -5.616, -13.66], [-0.597, 0.516, -12.777], [-2.024, -3.157, -12.011], [-9.639, -2.906, -11.926], [-7.971, -1.049, -11.948], [-7.681, -6.895, -11.911], [-5.856, -8.548, -11.837], [-3.82, -1.363, -11.757], [-3.908, -7.003, -11.705], [-5.967, -2.521, -11.636], [-5.764, 2.782, -11.61], [-7.915, 3.92, -11.654], [-5.921, -4.128, -9.88], [-9.816, -4.159, -9.883], [-1.976, -4.16, -9.822], [-1.952, 1.384, -9.783], [-5.856, 1.354, -9.77], [-7.867, -5.49, -9.869], [-7.862, 5.626, -9.865], [-3.927, -5.462, -9.823], [-7.88, 0.082, -9.769], [-3.883, 0.043, -9.778], [-9.832, -2.828, -7.891], [-5.892, -2.848, -7.858], [-1.95, -2.808, -7.859], [-5.892, -8.378, -7.84], [-5.886, 2.75, -7.836], [-7.854, -6.939, -7.892], [-3.937, -6.941, -7.876], [-7.852, -1.413, -7.86], [-7.843, 4.186, -7.87], [-3.932, -1.412, -7.841], [-7.865, -5.513, -5.905], [-5.895, 1.388, -5.892], [-7.862, 0.046, -5.897], [-9.827, -4.164, -5.91], [-3.92, -5.518, -5.898], [-1.967, 1.388, -5.889], [-3.93, 0.047, -5.891], [-5.892, -4.183, -5.896], [-3.927, -11.074, -5.897], [-1.959, -4.169, -5.901], [-7.861, -6.951, -3.931], [-5.896, 2.732, -3.931], [-7.861, -1.39, -3.931], [-9.826, -2.83, -3.931], [-3.93, -6.951, -3.931], [-5.896, -8.391, -3.931], [-3.93, -1.39, -3.931], [-5.896, -2.83, -3.931], [-7.861, 4.171, -3.931], [-1.965, -2.83, -3.931], [-7.861, -5.512, -1.965], [-5.896, 1.39, -1.965], [-7.861, 0.049, -1.965], [-9.826, -4.171, -1.965], [-3.93, -5.512, -1.965], [-1.965, 1.39, -1.965], [-3.93, 0.049, -1.965], [-5.896, -4.171, -1.965], [-3.93, -11.073, -1.965], [-1.965, -4.171, -1.965], [-7.861, -6.951, 0.0], [-5.896, 2.732, 0.0], [-7.861, -1.39, 0.0], [-9.826, -2.83, 0.0], [-3.93, -6.951, 0.0], [-5.896, -8.391, 0.0], [-3.93, -1.39, 0.0], [-5.896, -2.83, 0.0], [-7.861, 4.171, 0.0], [-1.965, -2.83, 0.0], [-7.861, -5.512, 1.965], [-5.896, 1.39, 1.965], [-7.861, 0.049, 1.965], [-9.826, -4.171, 1.965], [-3.93, -5.512, 1.965], [-1.965, 1.39, 1.965], [-3.93, 0.049, 1.965], [-5.896, -4.171, 1.965], [-3.93, -11.073, 1.965], [-1.965, -4.171, 1.965], [-7.861, -6.951, 3.931], [-5.896, 2.732, 3.931], [-7.861, -1.39, 3.931], [-9.826, -2.83, 3.931], [-3.93, -6.951, 3.931], [-5.896, -8.391, 3.931], [-3.93, -1.39, 3.931], [-5.896, -2.83, 3.931], [-7.861, 4.171, 3.931], [-1.965, -2.83, 3.931], [-7.87, -5.517, 5.907], [-5.901, 1.384, 5.89], [-7.868, 0.043, 5.898], [-9.833, -4.169, 5.907], [-3.926, -5.522, 5.9], [-1.973, 1.384, 5.887], [-3.937, 0.043, 5.892], [-5.898, -4.186, 5.894], [-3.934, -11.078, 5.899], [-1.965, -4.172, 5.899], [-3.943, -1.418, 7.843], [-7.855, 4.18, 7.873], [-7.863, -1.418, 7.861], [-3.947, -6.948, 7.877], [-7.865, -6.946, 7.893], [-5.898, 2.743, 7.836], [-5.902, -8.384, 7.838], [-1.961, -2.813, 7.857], [-5.903, -2.854, 7.859], [-9.842, -2.835, 7.887], [-7.895, 0.076, 9.77], [-3.896, 0.035, 9.78], [-3.944, -5.474, 9.824], [-7.878, 5.615, 9.871], [-7.88, -5.5, 9.87], [-5.87, 1.343, 9.769], [-1.966, 1.376, 9.781], [-1.994, -4.171, 9.818], [-9.831, -4.171, 9.877], [-5.936, -4.137, 9.882], [-7.938, 3.905, 11.655], [-5.783, 2.777, 11.604], [-5.983, -2.528, 11.638], [-3.922, -7.016, 11.706], [-3.834, -1.372, 11.759], [-5.871, -8.557, 11.832], [-7.697, -6.906, 11.914], [-7.994, -1.073, 11.939], [-9.659, -2.926, 11.921], [-2.044, -3.174, 12.004], [-0.616, 0.503, 12.775], [-4.709, -5.624, 13.656], [-8.404, 0.709, 13.682], [-6.003, 1.028, 13.834], [-7.494, -2.768, 13.852], [-3.954, -0.289, 13.965], [-9.7, -4.449, 13.95], [-4.902, 3.17, 13.985], [-10.325, -1.307, 14.023], [-7.124, -5.745, 14.06], [-6.952, 4.491, 14.12], [-3.169, -3.859, 14.15], [-5.147, -2.346, 14.316], [-3.924, -8.812, 14.329], [-6.346, -9.156, 14.339], [-1.519, -1.66, 14.426], [-7.152, 2.476, 15.632], [-4.966, -7.065, 15.68], [-6.457, -0.635, 15.663], [-5.612, -4.223, 15.803], [-4.1, -10.747, 15.839], [-8.086, -4.201, 15.97], [-8.803, -1.072, 16.01], [-7.303, -7.536, 16.084], [-2.534, 0.018, 16.089], [-1.646, -3.405, 16.163], [-4.596, 1.373, 16.293], [-9.452, -6.357, 16.355], [-3.927, -2.049, 16.511], [-10.37, -3.03, 16.487], [-3.056, -5.379, 16.56], [-6.281, -5.91, 17.923], [-6.993, -2.516, 17.744], [-5.575, -9.115, 17.679], [-7.885, 0.776, 17.778], [-0.804, -1.456, 17.823], [-4.071, -7.161, 18.162], [-4.858, -3.842, 18.167], [-11.188, -4.904, 18.186], [-5.66, -0.394, 18.086], [-6.493, 2.872, 18.065], [-9.513, -1.333, 18.506], [-2.494, -3.515, 18.563], [-8.783, -4.566, 18.414], [-3.283, -0.131, 18.484], [-8.088, -7.932, 18.48], [-5.542, -7.548, 20.157], [-6.327, -4.109, 20.154], [-0.902, 0.409, 20.152], [-7.076, -0.834, 20.153], [-7.867, 2.528, 20.15], [-9.165, 0.488, 20.156], [-2.097, -1.669, 20.152], [-8.386, -2.84, 20.152], [-2.995, 1.67, 20.151], [-7.651, -6.13, 20.16], [-3.773, -5.458, 20.159], [-4.54, -2.051, 20.156], [-10.825, -3.195, 20.155], [-5.376, 1.26, 20.156], [-10.096, -6.436, 20.162], [-9.51, -1.336, 21.805], [-2.491, -3.509, 21.745], [-8.782, -4.556, 21.897], [-3.279, -0.129, 21.822], [-8.08, -7.94, 21.832], [-4.069, -7.165, 22.15], [-4.856, -3.848, 22.143], [-11.186, -4.901, 22.122], [-5.655, -0.396, 22.22], [-6.488, 2.869, 22.236], [-7.879, 0.774, 22.527], [-0.795, -1.453, 22.48], [-6.984, -2.515, 22.565], [-5.566, -9.121, 22.634], [-6.282, -5.91, 22.393]]}, "structure_relaxed_in_r2scan": {"lattice_angstrom": [[-7.861, 5.561, 0.0], [-3.93, -11.122, 0.0], [-0.036, -0.016, 40.327]], "species": ["Pd", "Pd", "Pd", "Pd", "Pd", "Ge", "Ge", "Ge", "Ge", "Ge", "Pd", "Pd", "Pd", "Pd", "Pd", "Pd", "Pd", "Ge", "Ge", "Pd", "Ge", "Pd", "Pd", "Pd", "Pd", "Pd", "Ge", "Pd", "Pd", "Ge", "Pd", "Ga", "Ga", "As", "As", "Ga", "As", "As", "Ga", "Ga", "As", "P", "P", "P", "P", "P", "Ga", "Ga", "Ga", "Ga", "Ga", "Ga", "Ga", "Ga", "Ga", "Ga", "As", "As", "As", "As", "As", "Ga", "P", "Ga", "P", "Ga", "P", "Ga", "P", "Ga", "P", "As", "Ga", "As", "Ga", "As", "Ga", "As", "Ga", "As", "Ga", "Ga", "P", "Ga", "P", "Ga", "P", "Ga", "P", "Ga", "P", "As", "Ga", "As", "Ga", "As", "Ga", "As", "Ga", "As", "Ga", "Ga", "P", "Ga", "P", "Ga", "P", "Ga", "P", "Ga", "P", "As", "Ga", "As", "Ga", "As", "Ga", "As", "Ga", "As", "Ga", "Ga", "P", "Ga", "P", "Ga", "P", "Ga", "P", "Ga", "P", "As", "As", "As", "As", "As", "Ga", "Ga", "Ga", "Ga", "Ga", "Ga", "Ga", "Ga", "Ga", "Ga", "P", "P", "P", "P", "P", "As", "Ga", "Ga", "As", "As", "Ga", "As", "As", "Ga", "Ga", "Pd", "Ge", "Pd", "Ge", "Pd", "Pd", "Pd", "Pd", "Pd", "Pd", "Ge", "Pd", "Ge", "Ge", "Pd", "Pd", "Pd", "Pd", "Pd", "Pd", "Pd", "Ge", "Ge", "Ge", "Ge", "Ge", "Pd", "Pd", "Pd", "Pd", "Pd", "Pd", "Pd", "Pd", "Pd", "Pd", "Ge", "Ge", "Ge", "Ge", "Ge", "Pd", "Pd", "Pd", "Pd", "Pd", "Pd", "Pd", "Pd", "Pd", "Pd", "Ge", "Ge", "Ge", "Ge", "Ge", "Pd", "Pd", "Pd", "Pd", "Pd", "Pd", "Pd", "Pd", "Pd", "Pd", "Ge", "Ge", "Ge", "Ge", "Ge", "Pd", "Pd", "Pd", "Pd", "Pd"], "cartesian_positions_angstrom": [[-3.028, -5.358, -16.589], [-10.378, -3.001, -16.522], [-3.95, -2.012, -16.513], [-9.486, -6.381, -16.405], [-4.586, 1.369, -16.337], [-1.631, -3.36, -16.184], [-2.524, 0.011, -16.099], [-7.289, -7.509, -16.083], [-8.776, -1.06, -16.075], [-8.064, -4.238, -15.973], [-4.097, -10.739, -15.828], [-5.616, -4.172, -15.784], [-6.443, -0.642, -15.672], [-7.132, 2.479, -15.64], [-4.951, -7.012, -15.687], [-1.493, -1.682, -14.409], [-6.307, -9.132, -14.392], [-3.886, -8.76, -14.368], [-5.066, -2.319, -14.28], [-3.122, -3.896, -14.172], [-6.924, 4.472, -14.141], [-7.108, -5.697, -14.024], [-10.247, -1.283, -14.075], [-4.856, 3.19, -13.991], [-9.671, -4.458, -14.0], [-3.865, -0.247, -13.914], [-5.93, 1.03, -13.876], [-7.443, -2.754, -13.838], [-8.323, 0.725, -13.671], [-4.704, -5.615, -13.615], [-0.554, 0.512, -12.847], [-2.022, -3.161, -12.027], [-9.717, -2.97, -11.948], [-8.038, -1.082, -11.961], [-7.656, -6.936, -11.884], [-5.862, -8.606, -11.843], [-3.845, -1.379, -11.724], [-3.924, -7.019, -11.704], [-5.993, -2.533, -11.621], [-5.8, 2.831, -11.616], [-7.965, 3.974, -11.618], [-5.935, -4.137, -9.861], [-9.814, -4.162, -9.859], [-1.976, -4.166, -9.825], [-1.966, 1.387, -9.752], [-5.873, 1.372, -9.779], [-7.875, -5.511, -9.862], [-7.866, 5.643, -9.831], [-3.932, -5.468, -9.823], [-7.875, 0.077, -9.775], [-3.907, 0.058, -9.772], [-9.831, -2.825, -7.884], [-5.896, -2.843, -7.853], [-1.952, -2.814, -7.87], [-5.9, -8.371, -7.828], [-5.892, 2.744, -7.832], [-7.861, -6.941, -7.88], [-3.941, -6.937, -7.868], [-7.856, -1.403, -7.856], [-7.847, 4.185, -7.857], [-3.933, -1.409, -7.838], [-7.869, -5.511, -5.902], [-5.892, 1.385, -5.886], [-7.862, 0.051, -5.894], [-9.83, -4.161, -5.904], [-3.921, -5.513, -5.897], [-1.967, 1.389, -5.882], [-3.928, 0.045, -5.889], [-5.896, -4.181, -5.891], [-3.928, -11.071, -5.891], [-1.96, -4.165, -5.901], [-7.861, -6.951, -3.931], [-5.896, 2.732, -3.931], [-7.861, -1.39, -3.931], [-9.826, -2.83, -3.931], [-3.93, -6.951, -3.931], [-5.896, -8.391, -3.931], [-3.93, -1.39, -3.931], [-5.896, -2.83, -3.931], [-7.861, 4.171, -3.931], [-1.965, -2.83, -3.931], [-7.861, -5.512, -1.965], [-5.896, 1.39, -1.965], [-7.861, 0.049, -1.965], [-9.826, -4.171, -1.965], [-3.93, -5.512, -1.965], [-1.965, 1.39, -1.965], [-3.93, 0.049, -1.965], [-5.896, -4.171, -1.965], [-3.93, -11.073, -1.965], [-1.965, -4.171, -1.965], [-7.861, -6.951, 0.0], [-5.896, 2.732, 0.0], [-7.861, -1.39, 0.0], [-9.826, -2.83, 0.0], [-3.93, -6.951, 0.0], [-5.896, -8.391, 0.0], [-3.93, -1.39, 0.0], [-5.896, -2.83, 0.0], [-7.861, 4.171, 0.0], [-1.965, -2.83, 0.0], [-7.861, -5.512, 1.965], [-5.896, 1.39, 1.965], [-7.861, 0.049, 1.965], [-9.826, -4.171, 1.965], [-3.93, -5.512, 1.965], [-1.965, 1.39, 1.965], [-3.93, 0.049, 1.965], [-5.896, -4.171, 1.965], [-3.93, -11.073, 1.965], [-1.965, -4.171, 1.965], [-7.861, -6.951, 3.931], [-5.896, 2.732, 3.931], [-7.861, -1.39, 3.931], [-9.826, -2.83, 3.931], [-3.93, -6.951, 3.931], [-5.896, -8.391, 3.931], [-3.93, -1.39, 3.931], [-5.896, -2.83, 3.931], [-7.861, 4.171, 3.931], [-1.965, -2.83, 3.931], [-7.874, -5.513, 5.903], [-5.896, 1.383, 5.886], [-7.867, 0.049, 5.894], [-9.835, -4.163, 5.903], [-3.926, -5.515, 5.897], [-1.971, 1.387, 5.881], [-3.933, 0.044, 5.889], [-5.901, -4.183, 5.89], [-3.932, -11.073, 5.892], [-1.965, -4.167, 5.9], [-3.942, -1.412, 7.837], [-7.855, 4.182, 7.857], [-7.864, -1.407, 7.855], [-3.948, -6.942, 7.866], [-7.869, -6.945, 7.878], [-5.9, 2.741, 7.831], [-5.907, -8.375, 7.827], [-1.96, -2.818, 7.869], [-5.904, -2.847, 7.852], [-9.839, -2.829, 7.883], [-7.886, 0.072, 9.773], [-3.918, 0.053, 9.771], [-3.943, -5.474, 9.822], [-7.878, 5.637, 9.832], [-7.885, -5.517, 9.861], [-5.884, 1.367, 9.776], [-1.977, 1.382, 9.75], [-1.987, -4.172, 9.822], [-9.824, -4.169, 9.858], [-5.945, -4.143, 9.859], [-7.98, 3.965, 11.618], [-5.814, 2.822, 11.614], [-6.007, -2.54, 11.618], [-3.937, -7.028, 11.7], [-3.859, -1.385, 11.72], [-5.876, -8.611, 11.84], [-7.672, -6.942, 11.882], [-8.053, -1.09, 11.956], [-9.728, -2.98, 11.946], [-2.039, -3.17, 12.024], [-0.576, 0.504, 12.841], [-4.723, -5.627, 13.609], [-8.341, 0.709, 13.67], [-5.949, 1.02, 13.872], [-7.461, -2.765, 13.832], [-3.885, -0.256, 13.912], [-9.693, -4.469, 14.0], [-4.875, 3.182, 13.988], [-10.267, -1.298, 14.071], [-7.126, -5.705, 14.019], [-6.946, 4.461, 14.136], [-3.14, -3.91, 14.166], [-5.082, -2.334, 14.271], [-3.908, -8.77, 14.365], [-6.328, -9.142, 14.389], [-1.515, -1.693, 14.403], [-7.156, 2.466, 15.633], [-4.975, -7.021, 15.683], [-6.462, -0.658, 15.667], [-5.638, -4.183, 15.781], [-4.123, -10.75, 15.822], [-8.086, -4.254, 15.971], [-8.795, -1.08, 16.071], [-7.313, -7.52, 16.081], [-2.55, 0.0, 16.095], [-1.654, -3.374, 16.177], [-4.612, 1.36, 16.331], [-9.513, -6.394, 16.401], [-3.965, -2.029, 16.505], [-10.406, -3.014, 16.521], [-3.046, -5.374, 16.58], [-6.298, -5.88, 17.911], [-7.017, -2.53, 17.741], [-5.562, -9.094, 17.688], [-7.897, 0.773, 17.77], [-0.737, -1.464, 17.843], [-4.079, -7.126, 18.173], [-4.855, -3.827, 18.146], [-11.199, -4.886, 18.169], [-5.645, -0.425, 18.091], [-6.455, 2.812, 18.071], [-9.515, -1.33, 18.542], [-2.492, -3.484, 18.556], [-8.805, -4.559, 18.393], [-3.266, -0.133, 18.492], [-8.075, -7.915, 18.475], [-5.523, -7.511, 20.159], [-6.29, -4.107, 20.16], [-0.885, 0.416, 20.158], [-7.063, -0.823, 20.16], [-7.829, 2.525, 20.158], [-9.156, 0.514, 20.163], [-2.069, -1.665, 20.159], [-8.362, -2.855, 20.162], [-2.974, 1.694, 20.161], [-7.649, -6.107, 20.162], [-3.742, -5.442, 20.161], [-4.52, -2.037, 20.157], [-10.81, -3.201, 20.158], [-5.339, 1.253, 20.16], [-10.086, -6.414, 20.164], [-9.52, -1.333, 21.784], [-2.498, -3.48, 21.766], [-8.809, -4.557, 21.932], [-3.267, -0.137, 21.828], [-8.077, -7.918, 21.848], [-4.084, -7.13, 22.148], [-4.86, -3.832, 22.176], [-11.204, -4.885, 22.151], [-5.648, -0.426, 22.23], [-6.457, 2.81, 22.248], [-7.901, 0.773, 22.546], [-0.736, -1.464, 22.473], [-7.017, -2.531, 22.578], [-5.565, -9.099, 22.632], [-6.302, -5.882, 22.41]]}}], "notes_on_the_results": {"notes": ["the search could add or remove atoms at the chemical potentials given, as if from a reservoir, and the interface energy includes what that gained; had the two crystals been their only source, with pure elements left over or the alloy's proportions shifted, the same cells would give 1.18 J/m², or less if those elements reacted in turn"]}, "run_times": ["structure search with the learned potential PET-MAD, 2 runs (237 to 265 atoms): 994 to 1,471 s each on 16 vCPUs (AMD EPYC).", "r²SCAN relaxation in our DFT code, 2 runs (237 to 265 atoms): 315 to 422 s each on 60 vCPUs (Intel Xeon).", "r²SCAN single point in our DFT code (265 atoms): 2,018 s on 60 vCPUs (Intel Xeon).", "r²SCAN single point in our DFT code (237 atoms): 321 s on 60 vCPUs (Intel Xeon)."]}